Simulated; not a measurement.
{"formula": "LaY6Te8", "space_group": "Fm-3m", "property": "relaxed structure and formation energy", "method": {"name": "r²SCAN+rVV10", "program": "dft"}, "notes": ["A learned potential took the relaxation's first steps, and DFT finished it. No distortion of lower symmetry was looked for, except any that an order of spins or orbitals brings, so the crystal may be unstable against one.", "The values with spin–orbit coupling rest on a further run, with no atom moved. All the others leave it out.", "The hull is built from a list of measured and predicted phases of these elements, in the same method. Most of those were relaxed by a learned potential and then loosely by DFT, which in a few left the potential's cell as it was.", "In our tests the cohesive energies of 22 transition metals missed by 0.4 eV per atom on average, and a compound carries its elements' errors in proportion.", "The states at the Fermi level are averaged over about 0.1 eV.", "A label such as Te1 counts that element's sites, in the structure's order.", "The formation energy is relative to double hcp La, hcp Y (ferromagnetic in r²SCAN+rVV10, unlike the real metal; the moments lower that metal by about 40 meV per Y atom) and trigonal Te.", "Our list of phases has no other structure of this formula, so none was compared."], "structure": {"cell": {"a": 12.274}, "sites": [["La", "4a", 0, 0, 0], ["Y", "24d", 0, 0.25, 0.25], ["Te", "8c", 0.25, 0.25, 0.25], ["Te", "24e", 0.2633, 0, 0]], "relaxed_in": "r²SCAN+rVV10", "before_relaxation": {"source": "a calculated one from the Alexandria database", "space_group": "Fm-3m", "cell": {"a": 12.337}, "sites": [["La", "4a", 0, 0, 0], ["Y", "24d", 0, 0.25, 0.25], ["Te", "8c", 0.25, 0.25, 0.25], ["Te", "24e", 0.2634, 0, 0]]}}, "values": {"formation_energy_eV_per_atom": -1.645, "energy_above_hull_meV_per_atom": 31, "cohesive_energy_eV_per_atom": 5.0, "band_gap_eV": 0.0, "states_at_fermi_level_per_eV_per_atom": 0.38, "unenhanced_sommerfeld_coefficient_mJ_per_K2_per_mol_of_atoms": 0.91, "density_g_per_cm3": 6.08, "volume_Å3_per_atom": 30.82, "magnetic_order": "none", "formation_energy_with_spin_orbit_eV_per_atom": -1.636, "band_gap_with_spin_orbit_eV": 0.0, "states_at_fermi_level_with_spin_orbit_per_eV_per_atom": 0.39, "dimensions_of_bonding": 3, "is_polar": false, "nearest_neighbours_Å": {"Y–Te": 3.07, "La–Te": 3.23}, "neighbours": {"La": "6 Te at 3.23 Å [LaTe₆ octahedron]", "Y": "6 Te at 3.07 Å [YTe₆ octahedron, angles 84 to 96°]", "Te1": "6 Y at 3.07 Å", "Te2": "4 Y at 3.07 Å and 1 La at 3.23 Å"}, "lowest_mixture_of_other_formulas": [{"formula": "Y5Te6", "space_group": "C2/m", "share_of_atoms": 0.733, "formation_energy_eV_per_atom": -1.663, "structure_is_from": "Alexandria"}, {"formula": "LaTe", "space_group": "Fm-3m", "share_of_atoms": 0.133, "formation_energy_eV_per_atom": -1.842, "structure_is_from": "the Materials Project"}, {"formula": "YTe", "space_group": "P6_3/mmc", "share_of_atoms": 0.133, "formation_energy_eV_per_atom": -1.578, "structure_is_by_analogy": true}], "energy_above_that_mixture_meV_per_atom": 31}, "notes_on_the_results": {"notes": ["Through its 6 Te, La shares edges with 12 Y. Through its 6 Te, Y shares edges with 2 La and 8 Y, and corners with 6 Y (Y–Te–Y 174 to 180°).", "The YTe in the mixture lies 35 meV per atom below a measured form, which is in space group Fm-3m (COD 9008769).", "The relaxed crystal is itself among the listed phases, one from Alexandria.", "No lower state came from starting with parallel spins. The first, coarse run had moments, which died in the relaxation."], "on_the_method": {"known_error": "On compounds with a large volume per atom in our tests, it missed measured formation enthalpies by 0.06 eV per atom and volumes by 1.7% on average. Its competing phases and elements may have used any of our builds. Put on one zero, their energies agreed within 0.13 meV per atom in nine of ten, but about one magnetic run in fifty ended in another state."}}, "run_times": {"relaxation_and_ground_state": ["The learned potential PET-MAD, first guess at the structure, which DFT may not use (15 atoms): 13 s on 4 vCPUs (AMD EPYC).", "r²SCAN+rVV10 single point, 5 runs (15 atoms): from 13 s (4×4×4 k-mesh, light settings) to 17 s (3×3×3 k-mesh, spin-polarised) on 4 vCPUs (AMD EPYC), summing to 75 s.", "r²SCAN+rVV10 relaxation, 2 runs (15 atoms, 5×5×5 k-mesh, spin-polarised, 5 steps): 15 to 17 s each on 16 vCPUs (AMD EPYC).", "r²SCAN+rVV10 single point with band energies (15 atoms, 5×5×5 k-mesh, bands at 29 k-points): 11 s on 16 vCPUs (AMD EPYC).", "r²SCAN+rVV10 single point with density of states (15 atoms, 4×4×4 k-mesh, 8×8×8 k-mesh for the density of states): 12 s on 16 vCPUs (AMD EPYC).", "r²SCAN+rVV10+SOC single point with density of states (15 atoms, 4×4×4 k-mesh, 8×8×8 k-mesh for the density of states): 35 s on 16 vCPUs (AMD EPYC).", "Together these used 30 vCPU-minutes."]}}